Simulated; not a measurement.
{"title": "Diffusion of La through TaB₂, by Ta vacancies", "series": ["Guests in TaB₂, on the Ta site", "La in conducting borides, oxides and phosphides, on a metal's site"], "method": "Plane-wave PAW DFT in our DFT code, in a neutral periodic cell of the ideal crystal, of fixed size, at 0 K, with no zero-point energy or spin–orbit coupling. The learned potential PET-OMat-S 1.0 proposed starting structures, and gives none of the values. r²SCAN relaxed them with quicker settings: a 2×2×2 k-mesh, a smearing of 0.2 eV, coarser grids, larger cores for a host's late metals, and plane waves that fade out around 390 eV. r²SCAN's energies are single points at those structures, on a 6×6×5 mesh (interpolated from a coarser one) with that cutoff at 390 eV and a search for lower electronic and magnetic states, and are extrapolated from a smearing of 0.1 eV to none. PBEsol, RPBE and optB86b-vdW gave single points on the coarse mesh, with spin only where r²SCAN has moments and with those structures stretched to each one's own lattice, and take r²SCAN's correction for the mesh. Tantalum has 13 valence electrons.", "search": "The potential found 9 forms and tried 43 paths between them. r²SCAN then made 10 relaxations, screened the saddles that could matter by single points, and made 4 climbing-image elastic bands, from bent starts. No saddle's vibrations were calculated. The search allows one vacancy, within 5.6 Å of the guest, and at most one host atom on a wrong site, so it leaves out clusters of vacancies. This is diffusion through the perfect lattice, while in a real film grain boundaries are often much faster.", "definitions": "The migration barrier is the highest saddle of the lowest path found on which the guest can travel without end, over the defect's lowest form. The pair has to travel as a whole, so the vacancy must also get round the guest, or leave it and come back. A binding energy is positive where the two attract. The activation energies are the highest saddle over the lone guest on its site, with and without the cost of making the vacancy, and hold at low temperature while few guests are paired. But where a vacancy costs less than the binding energy, most guests on these sites are paired in equilibrium, so the one with equilibrium vacancies counts from the pair, and equals the migration barrier. Clusters aren't allowed for. A guest that prefers another sort of site has to pay that difference too. A removed host atom joins its own pure element (body-centred cubic Ta; α-rhombohedral B), so energies for different sites aren't for one equilibrium. A relaxation volume is by how much the defect would swell the crystal at a fixed shape (which the bulk modulus also assumes), and directions are on the conventional cell's three axes.", "known_errors": "Against measurements, the main method's activation energies with equilibrium vacancies, taken at a pure element's chemical potential or midway between the two and not at these records' narrower limits, were 51% off on average (2.25 eV, and at worst 101% too high, for Mo in MoSi₂) for 10 cases in TiC, ZrC, NbC, NiAl, MoSi₂, TiSi₂, CoSi₂ and TiN, and 9 were too high. That misses our mark for the values. The other functionals erred alike. The cell's size and the search's limits explain a part. The rest, which wasn't tested, is probably that real samples are off stoichiometry, and diffuse by clusters of defects or along boundaries. So diffusion in a real film may be many decades faster. The barrier wasn't checked apart from the other terms. In tests, a final mesh 1.6 times as dense moved 9 barriers by 0.01 eV on average (0.4% of their size, and 0.03 eV at most), and 21 vacancies' formation energies by 0.03 eV on average (1.4% of their size, and 0.13 eV at most). Cells of twice the size moved 14 barriers by 0.09 eV on average (3.0% of their size, and 0.39 eV at most), and 12 vacancies' formation energies by 0.07 eV on average (2.3% of their size, and 0.29 eV at most). VASP in our DFT code's place moved 7 barriers by 0.01 eV on average (0.3% of their size, and 0.02 eV at most), and 4 vacancies' formation energies by 0.01 eV on average (0.3% of their size, and 0.02 eV at most). The search can miss a lower path or form. Of 53 routes that a test searched again, twice as hard and with other potentials, 4 ended with a saddle or a resting form over 0.1 eV lower, and 2 with one that much higher, by up to 23% of the barrier. Binding energies are less sure in proportion. The denser mesh moved 7 of them by 0.03 eV on average (9% of their size, and 0.06 eV at most), and the larger cells moved 10 by 0.04 eV (10%, and 0.14 eV at most).", "host": {"name": "TaB₂", "structure": "AlB₂ type", "space_group": "P6/mmm (191)", "r²SCAN lattice constants, Å": [3.09, 3.09, 3.304], "r²SCAN bulk modulus, GPa": 315, "supercell": "192 sites, at least 12.36 Å from their images", "formation energy, eV per atom": {"r²SCAN": -0.68, "PBEsol": -0.71, "RPBE": -0.63, "optB86b-vdW": -0.66}, "r²SCAN mean Bader charges, e": {"Ta": 1.53, "B": -0.76}}, "values": {"migration barrier, eV": {"r²SCAN": 5.86, "PBEsol": 6.2, "RPBE": 5.68, "optB86b-vdW": 5.81}, "vacancy's formation energy, eV": {"against pure Ta": {"r²SCAN": 0.17, "PBEsol": 0.76, "RPBE": 0.18, "optB86b-vdW": 0.42}}, "binding energy of the lowest pair, eV": {"r²SCAN": 0.0, "PBEsol": -0.01, "RPBE": -0.01, "optB86b-vdW": -0.01}, "activation energy at a fixed concentration of vacancies, eV": {"r²SCAN": 5.86, "PBEsol": 6.21, "RPBE": 5.68, "optB86b-vdW": 5.82}, "r²SCAN binding energy of a pair 5.35 Å apart, eV": 0.0, "the path's highest hop that moves the guest": {"in which": "the guest moves 2.93 Å", "its top over the lowest pair, eV": {"r²SCAN": 3.87, "PBEsol": 4.23, "RPBE": 3.96, "optB86b-vdW": 3.97}}, "directions": "That barrier is for travel within the (0 0 1) plane or any equivalent. A vacancy that goes further than 5.6 Å from the guest wasn't tried, and might open more directions at that barrier.", "migration barrier in all three dimensions (an upper bound), eV": {"r²SCAN": 8.92, "PBEsol": 9.29, "RPBE": 8.62, "optB86b-vdW": 9.01}, "agreement": "r²SCAN, PBEsol, RPBE and optB86b-vdW put the migration barrier from 5.68 to 6.20 eV, a spread of 9% of r²SCAN's value."}, "rates": {"about": "Each is log₁₀ of a rate in s⁻¹, as ν exp(−E/kT) with that functional's energy. ν is 4.1 THz, the frequency in a sine-shaped well of the limiting hop's r²SCAN height, length and mass. That leaves out the entropy and the number of equivalent hops, which can add two or more decades, and an error of 0.1 eV is 0.75 decades at 400 °C.", "one pair's passages over the highest saddle": {"100 °C": {"r²SCAN": -66.6, "PBEsol": -71.1, "RPBE": -64.0, "optB86b-vdW": -65.9}, "400 °C": {"r²SCAN": -31.3, "PBEsol": -33.8, "RPBE": -29.9, "optB86b-vdW": -30.9}, "800 °C": {"r²SCAN": -14.9, "PBEsol": -16.5, "RPBE": -14.0, "optB86b-vdW": -14.7}}}, "the lowest form, in r²SCAN": {"form": "The guest is on a site of Ta, 0.0 Å from its centre. Empty site: Ta (5.4 Å from the guest).", "guest's nearest atoms' distances, Å": {"B": [2.53, 2.53, 2.53, 2.53, 2.53, 2.53, 2.53, 2.53, 2.53, 2.53, 2.54, 2.54], "Ta": [3.13, 3.13, 3.13, 3.13, 3.13, 3.13]}, "guest's Bader charge, e": 1.13, "guest's Bader volume, Å³": 14.7, "guest's moment, μB": 0.0, "relaxation volume, Å³": 8.9, "atoms around the guest (x y z from it, Å)": "B -1.59 0.92 1.75; B 1.59 0.92 -1.75; B 1.59 0.92 1.75; B -1.59 0.92 -1.75; B -1.58 -0.92 -1.75; B 1.58 -0.92 1.75; B -1.58 -0.92 1.75; B 1.58 -0.92 -1.75; B 0.00 1.83 1.75; B 0.00 1.83 -1.75; B 0.00 -1.84 1.74; B 0.00 -1.84 -1.74; Ta -3.13 0.00 0.00; Ta 3.13 0.00 0.00; Ta 1.55 -2.72 0.00; Ta -1.55 -2.72 0.00; Ta 1.57 2.71 0.00; Ta -1.57 2.71 0.00; Ta 0.00 -0.01 -3.36; Ta 0.00 -0.01 3.36"}, "the highest saddle, in r²SCAN": {"on a hop in which": "an atom of Ta moves 3.04 Å", "that atom's nearest atoms' distances, Å": {"B": [2.11, 2.11, 2.22, 2.22, 2.56, 2.56, 2.68, 2.69], "Ta": [2.6]}, "guest's nearest atoms' distances, Å": {"B": [2.51, 2.51, 2.51, 2.51, 2.54, 2.54, 2.55, 2.55, 2.57, 2.57, 2.58, 2.58], "Ta": [3.08, 3.1, 3.19, 3.19, 3.23]}, "guest's Bader charge, e": 1.2, "guest's Bader volume, Å³": 15.1, "guest's moment, μB": 0.0, "relaxation volume, Å³": 17.6, "atoms around the guest (x y z from it, Å)": "B 0.00 -1.81 1.74; B 0.00 -1.81 -1.74; B 1.56 -0.83 1.79; B 1.56 -0.83 -1.79; B -1.62 -0.83 -1.77; B -1.63 -0.83 1.77; B 1.55 1.01 1.75; B 1.55 1.01 -1.75; B -1.61 1.01 -1.74; B -1.61 1.01 1.74; B -0.03 1.92 -1.72; B -0.03 1.92 1.72; Ta -1.82 -2.48 0.00; Ta 3.10 0.12 0.00; Ta -3.18 0.14 0.00; Ta 1.53 2.80 0.00; Ta -1.60 2.80 0.00; Ta -0.03 0.11 -3.38; Ta -0.03 0.11 3.38"}, "path": {"about": "Energies here are r²SCAN's with the quicker settings, over form A, which is the lowest with the final ones. These hops can be repeated without end, and each round advances the guest by 1.55 Å along [1 0 0] on average.", "forms": {"A": {"energy, eV": 0.0, "form": "The guest is on a site of Ta, 0.0 Å from its centre. Empty site: Ta (5.4 Å from the guest)."}, "B": {"energy, eV": 0.22, "form": "The guest is on a site of Ta, 0.08 Å from its centre. Empty site: Ta (3.0 Å from the guest)."}}, "hops": [{"from": "A", "to": "B", "in which": "an atom of Ta moves 3.04 Å", "top, eV": 5.78}, {"from": "B", "to": "B", "in which": "the guest moves 2.93 Å", "top, eV": 3.78}, {"from": "B", "to": "A", "in which": "an atom of Ta moves 3.04 Å", "top, eV": 5.78}]}, "notes_on_the_results": {"doubts": ["In r²SCAN this ideal crystal would gain by forming vacancies at any chemical potentials, so a real one probably differs from it, and nothing is given for an equilibrium."]}, "run_times": ["r²SCAN relaxation of the perfect supercell, in our DFT code (192 atoms): 106 s on 16 vCPUs (AMD EPYC).", "r²SCAN single points at the full cutoff, on the fine mesh with a search for lower electronic states, and on the coarse mesh, in our DFT code, 2 runs (191 to 192 atoms): 726 to 793 s each on 16 vCPUs (AMD EPYC).", "single points in PBEsol, RPBE, optB86b-vdW, in our DFT code, 2 runs (191 to 192 atoms): 202 to 213 s each on 8 vCPUs (AMD EPYC).", "relaxations of a reference crystal or molecule in each functional, in our DFT code, 8 runs (1 to 36 atoms): 5 to 49 s each on 8 vCPUs (AMD EPYC).", "a search for forms and paths with the learned potential PET-OMat-S 1.0, which only proposes structures (191 atoms): 1,204 s on 8 vCPUs (Intel Xeon).", "a stretch of the search for the lowest path, which is many r²SCAN relaxations and elastic bands, in our DFT code (191 atoms): 127 s on one H100.", "r²SCAN single points at the full cutoff, on the fine mesh with a search for lower electronic states, and on the coarse mesh, in our DFT code, 6 runs (191 to 192 atoms): 32 to 51 s each on one H100.", "single points in PBEsol, RPBE, optB86b-vdW, in our DFT code, 2 runs (191 to 192 atoms): 11 to 52 s each on one H100.", "a search for single sites' forms with the learned potential PET-OMat-S 1.0, which only proposes structures, 2 runs (191 to 192 atoms): 90 to 785 s each on 4 vCPUs (AMD EPYC).", "r²SCAN relaxations of one site, in our DFT code, 2 runs (191 to 192 atoms): 104 to 107 s each on 8 vCPUs (AMD EPYC, AMD EPYC 9755)."]}